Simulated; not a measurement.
{"formula": "FeB", "space_group": "Pnma", "property": "relaxed structure and ground state", "method": {"name": "BLYP", "program": "dft", "in_general": "The crystal is relaxed with density functional theory in a plane-wave PAW code, using BLYP, a GGA functional, with spin. DFT starts from a learned potential's guess (PET-MAD or PET-OMat) where that lies near the starting structure, and from the starting structure too where the guess goes far. A few collinear magnetic orders are tried wherever a moment survives, and the relaxation keeps the starting symmetry unless such an order lowers it. All this is at 0 K, for perfectly ordered crystals, without zero-point energy, spin–orbit coupling, a Hubbard U or long-range dispersion forces."}, "values": {"volume_Å3_per_atom": 8.26, "density_g_per_cm3": 6.7, "formation_energy_eV_per_atom": -0.228, "band_gap_eV": 0.0, "magnetic_order": "ferromagnetic", "net_spin_moment_μB_per_formula_unit": 1.21, "largest_atomic_spin_moment_μB": 1.25}, "structure": {"cell": {"a": 5.543, "b": 2.959, "c": 4.027}, "sites": [["Fe", "4c", 0.1779, 0.25, 0.1175], ["B", "4c", 0.0334, 0.25, 0.615]], "relaxed_in": "BLYP", "starting_structure": "a measured one from the Crystallography Open Database", "before_relaxation": {"space_group": "Pnma", "cell": {"a": 5.502, "b": 2.948, "c": 4.06}, "sites": [["Fe", "4c", 0.1771, 0.25, 0.1199], ["B", "4c", 0.0363, 0.25, 0.6141]]}}, "measured": ["Measured at 300 K: a = 5.502 Å, b = 2.948 Å and c = 4.060 Å (Bocarsly et al., Chemistry of Materials, 2019; COD 4003012). The relaxed volume is 0.3% larger. In the measured cell, the relaxed fractional coordinates put every atom within 0.02 Å of its measured place."], "notes_on_the_results": {"notes": ["Relaxed FeB: space group Pnma, 8 atoms in the primitive cell, 8.26 Å³ per atom, 6.70 g/cm³", "Neighbours: Fe has 7 B (1 at 2.16, 2 at 2.17 and 4 at 2.18 Å) and 6 Fe (4 at 2.62 and 2 at 2.64 Å). B has 2 B at 1.78 Å (112° apart) and 7 Fe (1 at 2.16, 2 at 2.17 and 4 at 2.18 Å).", "Formation energy: −0.228 eV per atom, from ferromagnetic bcc Fe (space group Im-3m) and α-rhombohedral B (space group R-3m).", "Magnetism: ferromagnetic, with a net moment of 1.21 μB per formula unit (μ₀M = 0.853 T). The moments within atomic spheres, whose radii are about 0.4 of each atom's shortest bond and so grow with it, are Fe 1.25, B −0.05 μB.", "This is the lowest state found from 21 collinear starts. On the structure relaxed from parallel spins, rougher runs with fewer k-points give the states these energies in meV per Fe, by the share of Fe–Fe pairs that are opposed: parallel, 0; none at 2.62 Å and half at 2.64 Å, +16.3; half at 2.62 Å and none at 2.64 Å, +31; half at 2.62 Å and half at 2.64 Å, +40; all at 2.62 Å and all at 2.64 Å, +61. With each relaxed and with the full k-points, the best other state lies 8.6 meV per Fe higher. The list leaves out further states, from +42 up.", "Band gap (BLYP): none, so it is a metal. The density of states at the Fermi level, averaged over about 0.1 eV, is 0.87 per eV per atom. Its spin polarisation is 70%, in favour of the minority spin."]}, "run_times": {"this_calculation": ["BLYP single point, 19 runs (8 atoms): from 4 s (490 k-points, light settings) to 38 s (1,296 k-points, spin-polarised) on 4 vCPUs, summing to 3.5 min.", "BLYP single point, 14 runs (spin-polarised): from 4 s (16 atoms, 288 k-points, light settings) to 29 s (16 atoms, 648 k-points) on 16 vCPUs, summing to 2.2 min.", "BLYP relaxation, 5 runs (spin-polarised): from 38 s (8 atoms, 630 k-points, 9 steps) to 4.1 min (16 atoms, 280 k-points, 18 steps) on 16 vCPUs, summing to 11 min.", "BLYP relaxation (8 atoms, 560 k-points, 10 steps): 48 s on 4 vCPUs (Intel Xeon).", "BLYP single point with band energies (8 atoms, 1,296 k-points, bands at 525 k-points, spin-polarised): 11 s on 16 vCPUs (AMD EPYC).", "Together these used 3.9 vCPU-hours."]}}